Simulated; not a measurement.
{"formula": "Y6CoSn2", "space_group": "Imm2", "property": "electric field gradients and quadrupole couplings", "method": {"name": "r²SCAN", "program": "dft", "known_error": "In our tests on 74 crystals, none a known magnet or with a U, 83 quadrupole couplings lay typically 10% from the measured ones, but small ones can be far off, and in four salts with nearly degenerate d orbitals Fe's Mössbauer splittings were mostly 1.6 to 3 times too large."}, "notes": ["The gradients are for atoms at rest. Vzz is the tensor's principal value of largest size. A coupling is the size of eQVzz/h, for the isotope's tabulated quadrupole moment Q (Stone, IAEA, INDC(NDS)-0833, 2021). A site's number counts its element's sites in the structure's order.", "Spin–orbit coupling is left out, which can move the gradients at and beside Sn. In our tests it moved some heavy elements' by next to nothing, and Bi's in Bi₂Se₃ by over half.", "The gradients are those of the magnetic state, whose order, uneven filling of the orbitals or slight distortion can give a site a gradient or an asymmetry that the structure's symmetry forbids. Where it makes a site's atoms differ, the largest is given. An NQR line leaves out the hyperfine field of that order, which would split it.", "The remaining notes are on the crystal's structure and ground state.", "r²SCAN puts the magnetic metals Cr, Fe and Co too low in energy beside many of their compounds, so one that has been made can seem unstable, most of all where that element is among its competing phases.", "r²SCAN can give a metal moments that are too large, or that the real one lacks, and can choose the wrong order."], "caution": "Some of these results are doubtful; see the notes after them.", "structure": {"cell": {"a": 8.45, "b": 14.17, "c": 8.281}, "sites": [["Y", "2a", 0, 0, 0], ["Y", "2b", 0, 0.5, 0.4481], ["Y", "4c", 0.2346, 0, 0.6258], ["Y", "4d", 0, 0.2003, 0.5607], ["Y", "4d", 0, 0.2992, 0.0984], ["Y", "8e", 0.227, 0.3812, 0.7579], ["Co", "2a", 0, 0, 0.3662], ["Co", "2b", 0, 0.5, 0.9402], ["Sn", "8e", 0.2407, 0.1679, 0.8804]], "relaxed_in": "r²SCAN", "starting_structure": "a calculated one from the Alexandria database"}, "values": {"sites": {"Y1": {"Vzz_1e21_V_per_m2": -0.47, "asymmetry": 0.54}, "Y2": {"Vzz_1e21_V_per_m2": 2.69, "asymmetry": 0.28}, "Y3": {"Vzz_1e21_V_per_m2": -2.77, "asymmetry": 0.78}, "Y4": {"Vzz_1e21_V_per_m2": 0.48, "asymmetry": 0.01}, "Y5": {"Vzz_1e21_V_per_m2": -1.97, "asymmetry": 0.27}, "Y6": {"Vzz_1e21_V_per_m2": -2.78, "asymmetry": 0.61}, "Co1": {"Vzz_1e21_V_per_m2": -0.59, "asymmetry": 0.37, "Vzz_axis": "along b", "isotope": "59Co", "quadrupole_coupling_size_MHz": 6.01, "highest_NQR_line_MHz": 1.27}, "Co2": {"Vzz_1e21_V_per_m2": -5.59, "asymmetry": 0.82, "Vzz_axis": "along b", "isotope": "59Co", "quadrupole_coupling_size_MHz": 56.8, "highest_NQR_line_MHz": 11.3}, "Sn": {"Vzz_1e21_V_per_m2": 5.25, "asymmetry": 0.13}}}, "ground_state": {"method": "r²SCAN", "program": "dft", "energy_above_hull_meV_per_atom": 52, "magnetic_order": "ferrimagnetic"}, "notes_on_the_results": {"notes": ["By Löwdin's projections, Co1's d orbitals hold 7.84 electrons, and dxy + dx²−y² − (dxz + dyz)/2 − dz² is +0.03, with z along the axis of Vzz; Co2's d orbitals hold 7.80 electrons, and dxy + dx²−y² − (dxz + dyz)/2 − dz² is +0.05, with z along the axis of Vzz. These counts move charge from anions to cations, so they compare only between sites with like neighbours, and to about 0.03 electron. A positive imbalance makes Vzz more positive, but uneven p orbitals, which aren't counted, often outweigh it.", "At Y1, Y2, Y3, Y4, Y5, Y6 and Sn, a coarser mesh of k-points may change the gradient by up to a quarter, or by 0.04 × 10²¹ V/m² where it is small.", "Where the asymmetry is near 1, Vzz's sign and axis say little.", "The remaining notes are on the crystal's structure and ground state.", "The crystal's relaxation began in space group P-62m with 9 atoms in the primitive cell, and didn't keep that symmetry.", "A non-collinear magnetic order, of which none was calculated, is likely to be lower.", "Against the structure on which the magnetic orders were first compared, the lowest one's relaxation shifts atoms by up to 0.48 Å."]}, "run_times": {"this_property": ["r²SCAN single point with electric field gradients, 2 runs (18 atoms, spin-polarised): 2.5 min (180 k-points) and 4.4 min (432 k-points) on 16 vCPUs (AMD EPYC).", "r²SCAN single point (18 atoms, 216 k-points, spin-polarised): 3.2 min on 16 vCPUs (AMD EPYC).", "Together these used 2.7 vCPU-hours."]}}